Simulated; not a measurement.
{"material": "A free film of wurtzite (P6₃mc) AlN with (11-20) faces, 10 layers of cations thick, with its lattice free, bare", "series": ["A free film of wurtzite (P6₃mc) AlN with (11-20) faces, 10 layers of cations thick, bare. What changes is the strain.", "A free film of a compound in the phase wurtzite (P6₃mc) with (11-20) faces, 10 layers of cations thick, with its lattice free, bare. What changes is the compound."], "method": "Plane-wave PAW DFT in VASP 6.6.1, with static nuclei and a 600 eV cutoff, on a neutral periodic film of Al20N20 with 14 Å of vacuum and a dipole correction. It was cut from the crystal's r²SCAN+rVV10 structure (indexed on a cell of 3.102, 3.102 and 4.970 Å at 90.0°, 90.0° and 120.0°), with a face of 4.970 × 5.372 Å at 90.0°. Energies are on a 2×3 k-mesh that is shifted off Γ. Levels are on a 4×4 one with Γ, which can miss a band's edge, and so are HSE06's energies, as differences from r²SCAN+rVV10's. One-shot HSE06 is HSE06's energy and levels on r²SCAN+rVV10's orbitals, without self-consistency. There is no vibrational energy, substrate or electrode. It began as the film that was found at that lattice with the help of the learned potential PET-MAD, whose search is in its own record, and r²SCAN+rVV10 then relaxed its atoms and its face's cell, with steps from PET-MAD. Areas are those before that, and its bonds are compared with the crystal's with that strain undone. Every atom was free, with no symmetry. The other functionals' values are single points on that structure and on its crystal's. By our own marks, a film keeps its phase if at most a twentieth of its middle layers' bonds break, as few are new, and as vectors they lie within 0.28 Å of the crystal's on average. A bond that moves by over 1.2 Å counts as broken.", "known_errors": ["r²SCAN+rVV10's bare surface energies, as means over Wulff shapes, against 17 measured on oxides, nearly all by calorimetry on powders: 28% off on average (our mark is 25%), and 7 are too large in size; the changes between them are 79% off (mark 50%), and 37 of 49 go the right way. This missed our marks. The measurements disagree too: monoclinic ZrO2 has 3.45 J/m² by its heat of solution (Radha et al., 2009), and 1.93 by that of adsorbing water (Drazin and Castro, 2015).", "r²SCAN+rVV10's shifts of the outer atoms, against 18 from diffraction on TiO2, Al2O3, MgO and ZnO: 64% off on average (our mark is 40%), and 12 are too large in size; 16 of 18 have the right sign. This missed our marks.", "The crystals' ionisation energies in HSE06, one-shot or self-consistent, against 9 from photoemission on oxides and GaN: 7% off on average (our mark is 10%), and 3 are too large in size; the changes between them are 71% off (mark 50%), and 24 of 27 go the right way. This missed our marks.", "A search with twice the effort, from another seed, found a lower form, by over 0.02 J/m², in 0 of 40 bare films that keep their phase. The largest gain was 0.00 J/m², or 0% of their mean surface energy.", "The records give the forms so found, but a film with no such start may have missed as much.", "In PBEsol, Quantum ESPRESSO's energies for each area differ from VASP's by 1.1% on average, in 82 of our bare films.", "On average over the 39 of our bare AlN films that had both, one-shot HSE06 differs from self-consistent HSE06 by 0.2% in the energy for each area, +0.12 eV (+1.9%) in the ionisation energy and +0.01 eV (+0.3%) in the gap."], "thickness_at_the_crystal's_density_nm": 1.55, "r²SCAN+rVV10_phase": "Of the 48 bonds that its middle has as cut, it has broken 0, and it has made 0 new. As vectors they lie 0.01 Å from the crystal's. The coordination there is 4.0. So it keeps its phase.", "energies": {"about": "The film's energy over that of its crystal, for the area of its two faces, so it's their mean.", "surface_energy_J_per_m2": {"r²SCAN+rVV10": 2.741, "r²SCAN": 2.538, "PBEsol": 2.436, "LDA": 2.583, "one-shot HSE06": 2.449, "spread_as_percent_of_the_main_value": 11}, "the_compound's_usual_phase": "wurtzite (P6₃mc)", "the_film's_energy_over_that_phase's_crystal_meV_per_cation": {"r²SCAN+rVV10": 456.7, "r²SCAN": 422.9, "PBEsol": 406.0, "LDA": 430.4, "one-shot HSE06": 408.1}}, "r²SCAN+rVV10_stress": {"principal_strains_percent": [0.28, 0.28], "energy_gained_by_freeing_the_lattice_meV_per_cation": 0.4}, "r²SCAN+rVV10_polarisation": {"cations'_mean_shift_against_the_anions_along_x_y_and_the_normal_A": {"in_the_crystal": [0.588, 0.0, 0.0], "in_the_film's_middle": [0.59, 0.0, 0.0]}, "about_that_shift": "The film's is the crystal's, plus the mean change in each middle cation's offset from the centre of the 5 anions that are its nearest in the unstrained crystal.", "that_shift_in_the_middle_along_the_crystal's_as_percent_of_it": 100}, "levels_eV": {"the_top's_vacuum_over_the_bottom's": {"r²SCAN+rVV10": 0.0, "r²SCAN": 0.0, "PBEsol": 0.0, "LDA": 0.0}, "about_the_edges": "Against the vacuum beside each face. The film's own edges are its last filled and first empty levels, wherever in the film they lie. The crystal's edges are those of the bulk, placed by the mean potential at the middle layers' cations, so they leave out surface states and confinement.", "the_film's_own_edges": {"r²SCAN+rVV10": {"top": {"ionisation_energy": 6.09, "electron_affinity": 2.39}, "bottom": {"ionisation_energy": 6.09, "electron_affinity": 2.39}, "gap": 3.7}, "one-shot HSE06": {"top": {"ionisation_energy": 6.68, "electron_affinity": 2.25}, "bottom": {"ionisation_energy": 6.68, "electron_affinity": 2.25}, "gap": 4.43}}, "the_crystal's_edges": {"r²SCAN+rVV10": {"top": {"ionisation_energy": 6.23, "electron_affinity": 1.32}, "bottom": {"ionisation_energy": 6.23, "electron_affinity": 1.31}, "gap": 4.92}, "one-shot HSE06": {"top": {"ionisation_energy": 6.8, "electron_affinity": 1.2}, "bottom": {"ionisation_energy": 6.8, "electron_affinity": 1.2}, "gap": 5.6}}}, "r²SCAN+rVV10_structure": {"about": "Coordinations are Hoppe's effective ones, with their weighted bond lengths. An anion's charge is Bader's, with its hydrogens'. A face's anions are those down to 1.2 Å under its outer layer of cations.", "space_group_within_0.05_A": "Pca2_1", "its_cut_leaves_two_like_faces": true, "the_crystal": {"coordination": 4.0, "bond_A": 1.888, "bader_charge_e": 2.41, "anions": ["2 N on 4 cations at 1.89 Å, -2.41 e"]}, "layers_of_cations_from_the_top": {"coordination": [3.0, 4.0, 4.0, 4.0, 4.0, 4.0, 4.0, 4.0, 4.0, 3.0], "bond_A": [1.807, 1.885, 1.896, 1.89, 1.89, 1.89, 1.89, 1.896, 1.885, 1.807], "bader_charge_e": [2.35, 2.42, 2.41, 2.41, 2.42, 2.42, 2.41, 2.41, 2.42, 2.35]}, "spacings_between_them_A": [1.312, 1.61, 1.533, 1.554, 1.545, 1.554, 1.533, 1.61, 1.312], "their_changes_from_the_crystal's_percent": [-15.4, 3.8, -1.1, 0.2, -0.4, 0.2, -1.1, 3.8, -15.4], "each_face's_anions_and_any_foreign_ones_inside": {"top": ["2 N on 3 cations at 1.81 Å, -2.34 e"], "bottom": ["2 N on 3 cations at 1.81 Å, -2.34 e"]}, "cell_A": [[4.983, 0.0, 0.0], [0.0, 5.387, 0.0], [0.0, 0.0, 27.9]], "fractional_positions": {"N": "0.3742 0.8308 0.7492; 0.8742 0.1634 0.7492; 0.8798 0.6636 0.6946; 0.3797 0.3306 0.6946; 0.3827 0.8291 0.6390; 0.8827 0.1652 0.6390; 0.3822 0.3307 0.5832; 0.8822 0.6635 0.5832; 0.3824 0.8306 0.5278; 0.8824 0.1636 0.5278; 0.3824 0.3306 0.4722; 0.8824 0.6636 0.4722; 0.3822 0.8307 0.4168; 0.8822 0.1635 0.4168; 0.8827 0.6651 0.3610; 0.3827 0.3290 0.3610; 0.8797 0.1636 0.3054; 0.3797 0.8306 0.3054; 0.8741 0.6634 0.2508; 0.3741 0.3308 0.2508", "Al": "0.0195 0.8605 0.7431; 0.5195 0.1337 0.7431; 0.9988 0.3330 0.6961; 0.4988 0.6613 0.6961; 0.0009 0.8314 0.6384; 0.5009 0.1628 0.6384; 0.5009 0.6635 0.5834; 0.0009 0.3307 0.5834; 0.5012 0.1634 0.5277; 0.0012 0.8308 0.5277; 0.5012 0.6634 0.4723; 0.0012 0.3308 0.4723; 0.5009 0.1634 0.4166; 0.0009 0.8307 0.4166; 0.0008 0.3314 0.3616; 0.5008 0.6628 0.3616; 0.9988 0.8329 0.3039; 0.4988 0.1612 0.3039; 0.5194 0.6337 0.2569; 0.0194 0.3604 0.2569"}}, "run_times": ["a crystal's r²SCAN+rVV10 relaxation in VASP, with steps from PET-MAD (4 atoms): 162 s on 8 vCPUs (AMD EPYC).", "a search of the faces with the learned potential PET-MAD, 2 runs (40 atoms): 148 to 362 s each on 16 vCPUs (AMD EPYC, Intel Xeon).", "a film's r²SCAN+rVV10 relaxation in VASP, with steps from PET-MAD, 2 runs (40 atoms): 504 to 782 s each on 16 vCPUs (AMD EPYC).", "a film's single points in VASP, in r²SCAN+rVV10, r²SCAN, PBEsol and the LDA, with Bader's charges by critic2 (40 atoms): 580 s on 16 vCPUs (AMD EPYC).", "a film's one-shot HSE06 single point in VASP, after one in r²SCAN+rVV10 (40 atoms): 499 s on 16 vCPUs (AMD EPYC).", "a crystal's single points in VASP, in r²SCAN+rVV10, r²SCAN, PBEsol and the LDA, with Bader's charges by critic2, 2 runs (4 atoms): 127 to 229 s each on 8 vCPUs (AMD EPYC, Intel Xeon).", "a crystal's one-shot HSE06 single point in VASP, after one in r²SCAN+rVV10, 2 runs (4 atoms): 73 to 125 s each on 8 vCPUs (AMD EPYC, Intel Xeon)."]}